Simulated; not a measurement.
{"formula": "C12H34Cl2N2O2", "space_group": "P-1", "property": "Bader charges", "method": {"name": "r²SCAN+rVV10, with Bader's analysis of the density", "program": "our DFT code", "known_error": "In our tests on over 100 crystals, our DFT code's and VASP's mean charges of an element differed by 0.01 e in the median, and by about 0.3 e at most, in perchlorates, where our DFT code's match a calculation with all the electrons."}, "notes": ["Sites are numbered by element in the order of the structure's list, and are given only where an element's atoms differ by 0.05 e or more.", "A Bader charge is not an oxidation state: in a salt it's usually smaller, and in an alloy it also counts how the atoms share the space.", "Our own script averages the atoms' charges, and gives any maximum of the density on a bond between two like atoms of a non-metal or metalloid to those atoms.", "The remaining notes are on the crystal's structure and ground state.", "In a crystal of molecules, the gap in r²SCAN+rVV10 was typically 35 to 45% narrower than by G₀W₀ in our tests."], "structure": {"cell": {"a": 7.274, "b": 8.013, "c": 8.255, "alpha": 94.21, "beta": 115.19, "gamma": 98.99}, "sites": [["C", "2i", 0.0926, 0.4968, 0.0884], ["C", "2i", 0.1931, 0.3462, 0.075], ["C", "2i", 0.3295, 0.7616, 0.5503], ["C", "2i", 0.3731, 0.3489, 0.2572], ["C", "2i", 0.3697, 0.7118, 0.8489], ["C", "2i", 0.3969, 0.0507, 0.182], ["H", "2i", 0.043, 0.4893, 0.1964], ["H", "2i", 0.0659, 0.1087, 0.3772], ["H", "2i", 0.087, 0.0637, 0.7137], ["H", "2i", 0.0785, 0.2263, 0.0354], ["H", "2i", 0.2086, 0.6166, 0.1285], ["H", "2i", 0.2437, 0.3563, 0.9682], ["H", "2i", 0.2273, 0.8488, 0.546], ["H", "2i", 0.2402, 0.6309, 0.5004], ["H", "2i", 0.257, 0.7922, 0.8324], ["H", "2i", 0.2976, 0.0423, 0.0378], ["H", "2i", 0.2994, 0.0179, 0.25], ["H", "2i", 0.2922, 0.5784, 0.7938], ["H", "2i", 0.3177, 0.312, 0.356], ["H", "2i", 0.414, 0.7971, 0.4719], ["H", "2i", 0.4733, 0.4763, 0.308], ["H", "2i", 0.4802, 0.7238, 0.9909], ["H", "2i", 0.5081, 0.9675, 0.2063], ["O", "2i", 0.0164, 0.9634, 0.7411], ["N", "2i", 0.4843, 0.7696, 0.7426], ["Cl", "2i", 0.2581, 0.2616, 0.6415]], "relaxed_in": "r²SCAN+rVV10", "starting_structure": "a measured one from the Crystallography Open Database"}, "values": {"mean_charges_e": {"C": 0.15, "H": 0.13, "O": -1.24, "N": -1.04, "Cl": -0.78}, "charges_of_unlike_sites_e": {"C1": 0.03, "C2": 0.01, "C3": 0.24, "C4": 0.22, "C5": 0.2, "C6": 0.21, "H1": 0.0, "H2": 0.59, "H3": 0.59, "H4": 0.04, "H5": 0.0, "H6": 0.03, "H7": 0.09, "H8": 0.07, "H9": 0.1, "H10": 0.09, "H11": 0.1, "H12": 0.09, "H13": 0.08, "H14": 0.07, "H15": 0.08, "H16": 0.08, "H17": 0.08}, "mean_basin_volumes_Å3": {"C": 8.8, "H": 5.6, "O": 19.8, "N": 7.3, "Cl": 34.6}}, "ground_state": {"method": "r²SCAN+rVV10", "program": "our DFT code", "energy_above_hull_meV_per_atom": 93, "magnetic_order": "none"}, "run_times": {"this_property": ["Our DFT code, r²SCAN+rVV10 single point with Bader charges (52 atoms, 96 k-points): 23 s on 16 vCPUs (AMD EPYC)."]}}